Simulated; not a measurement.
{"formula": "Rb2PdF6", "space_group": "Fm-3m", "property": "point defect", "of": {"defect": "Rb on Pd's site"}, "method": {"name": "r²SCAN supercell at one k-point, searched from several starting structures in PBEsol, corrected for its size, and set against HSE06's band edges", "program": "VASP 6.6.1, with our DFT code for the band edges and the permittivity, and pydefect 0.10.1 for the correction"}, "notes": ["Each charge's spin was chosen at a k-point that splits degenerate levels, and in PBEsol unless another came close there, so a higher one may be the true one. Only the nearest neighbours are listed, so longer bonds may be left out.", "The remaining notes are on the crystal's structure and ground state.", "In our tests on compounds of Rh, Ir, Pd, Pt or Au with oxygen or a halogen, the gap in r²SCAN was typically 30 to 50% narrower than HSE06's, which may itself be too wide."], "caution": "Some of these results are doubtful; see the notes after them.", "values": {"stable_charges": null, "transition_levels": null, "formation_energy_with_fermi_level_at_valence_band_top_eV": null, "formation_energy_with_fermi_level_in_mid_gap_eV": null}, "structure": {"cell": {"a": 8.538}, "sites": [["Rb", "8c", 0.25, 0.25, 0.25], ["Pd", "4a", 0, 0, 0], ["F", "24e", 0.2246, 0, 0]], "relaxed_in": "r²SCAN", "starting_structure": "a calculated one from the Materials Project"}, "ground_state": {"method": "r²SCAN", "program": "our DFT code", "energy_above_hull_meV_per_atom": 0, "magnetic_order": "none"}, "notes_on_the_results": {"notes": ["Charges from +1 to −3 were calculated, in a supercell of 54 atoms whose images lie 10.5 Å apart. There, at one mean-value k-point, away from Γ, VASP relaxed 15 defect structures with PBEsol, and then, with r²SCAN, the best at each charge that the defect held. A relaxation stops, often at its first step in the second functional, once it is predicted to gain under 4 meV more in the first or 8 meV in the second, and that gain is counted. One that runs out of steps may have up to 50 meV left. The size correction (after Kumagai and Oba) uses a static permittivity of 4.9.", "The band edges are HSE06's, by our DFT code, 4.6 eV apart. Aligned by the mean electrostatic potential, HSE06's valence-band top lies 1.32 eV below r²SCAN's, and its conduction-band bottom 0.54 eV above r²SCAN's, whose gap is 2.75 eV with the supercell's settings. Unless it is said below, a deep level stays put while those edges move, so its depth changes by that edge's shift.", "The defect's levels aren't settled, since at a charge of +1, 0, −1 and −2 a run didn't finish or didn't settle.", "The study goes on without counting those runs of the defect, so none of the numbers below is settled. As the Fermi level rises through the gap, the defect's charge goes from 0 to −1, then −2, then −3. (0/−1) lies 2.00 eV above the valence-band top and 2.61 eV below the conduction-band bottom. (−1/−2) isn't settled: it comes out 3.63 eV above the valence-band top and 0.98 eV below the conduction-band bottom, but would move towards the trapped hole's level by as much as that one is too deep. The crossing (−1/−3) doesn't depend on that, and lies 3.82 eV above the valence-band top. (−2/−3) lies 4.00 eV above the valence-band top and 0.61 eV below the conduction-band bottom: its hole traps itself on a pair of F that were 5.15 Å apart. That comes from the closed shell's own orbital, counted from the band edge, which avoids the self-interaction that spreads such a carrier. This level moves with that edge, so HSE06's shift is no part of its depth.", "At a charge of −3, it has 6 F at 2.57 Å, where Pd had 6 F at 1.92 Å. At a charge of −1, with two unpaired electrons and 91% of the atoms' spin on six F, it has 6 F at 2.48 Å, where Pd had 6 F at 1.92 Å. At a charge of 0, with three unpaired electrons and 92% of the atoms' spin on six F and one Rb, it has 6 F at 2.44 Å, where Pd had 6 F at 1.92 Å. At a charge of −2 the defect has the trapped hole. It is shared by two F, which close from 5.15 to 4.92 Å and hold 47% and 38% of its orbital.", "Formation energy, not settled: 5.25 eV with the Fermi level in mid-gap (5.55 eV at the valence-band top and 1.35 eV at the conduction-band bottom), under the conditions of growth that favour the defect most, with chemical potentials, counted from the elements at 0 K, of −4.65 eV for Rb and −5.22 eV for Pd, in equilibrium with F₂ gas at 1000 K and 1 bar and solid RbF from the Materials Project. Under the conditions that favour it least, it costs 4.74 eV more.", "At a charge of 0 the defect can capture an electron from the conduction-band bottom, which frees 2.61 eV. Its luminescence isn't settled, since its levels aren't, so these numbers are only for information. The atoms then move, by 2.1 amu^½ Å in mass-weighted distance, and give 0.51 eV to phonons, so the emission peaks at 2.10 eV. Of that relaxation, 0.40 eV is the correction for the cell's size, mostly for the ions' polarisation beyond it. The motion and its forces are only those within the cell. By the forces that set off that motion, the phonons' mean energy is 26 meV, and so the Huang–Rhys factor is 19. That makes the band 0.27 eV wide at half its height in the cold, and 0.40 eV at 300 K. The two states' parabolas cross 2.2 eV up, which is the classical barrier to capture without light. Any error in HSE06's gap passes into these energies.", "At a charge of +1, 0 and −1 at least one starting structure didn't settle, or rearranged the whole cell, and is left out.", "Another form of this crystal is 2 meV per atom lower, so this one may be unstable to a distortion that this supercell can't hold."], "on_the_method": {"known_error": "This sort of defect wasn't checked systematically, but donors' levels deeper than 0.1 eV were 0.4 eV from measured ones on average, and anion vacancies' 0.6 eV; formation energies were 0.5 eV off for Schottky and Frenkel pairs, nearly all in halides, and a like calculation of neutral oxygen vacancies was 0.8 eV off."}}, "run_times": {"this_property": ["Our DFT code, r²SCAN single point (9 atoms, 4×4×4 k-mesh): 6 s on 4 vCPUs (AMD EPYC).", "Our DFT code, HSE06 single point (9 atoms, 4×4×4 k-mesh): 11 s on 16 vCPUs (AMD EPYC).", "Our DFT code, r²SCAN single point with band energies (9 atoms, 5×5×5 k-mesh, bands at 4 k-points): 7 s on 4 vCPUs (AMD EPYC).", "Our DFT code, r²SCAN DFPT Γ-point phonons, permittivity and Born charges with their ground state (9 atoms, 5×5×5 k-mesh, further k-points of its own for the field's response): 17 s on 16 vCPUs (AMD EPYC).", "pydefect, finite-size charge corrections, 24 runs: 2 to 3 s each on 4 vCPUs (AMD EPYC), summing to 56 s.", "Its runs, timed or not, include those on the perfect crystal, and any on an element, but not those behind its hull of competing phases."]}}